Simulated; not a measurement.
{"formula": "KNa2FeH6", "space_group": "P-1", "property": "band gap", "method": {"name": "HSE06, without phonons or spin–orbit coupling", "program": "dft", "known_error": "In our tests on 44 magnetic insulators of 3d metals, HSE06 missed the measured gap, mostly an edge of absorption, by 0.7 eV on average, and was usually too wide."}, "notes": ["Whether the gap is direct is judged in the zone of the magnetic cell, which is twice as large as the crystal's primitive cell and folds its bands.", "HSE06 can open a false gap in a magnetic chalcogenide, pnictide or intermetallic compound of V, Cr, Fe, Co or Ni that is really a metal, or make a real gap far too wide: in one of our tests three times the measured one.", "Excitations within a partly filled d shell can absorb light far below this gap.", "The remaining notes are on the crystal's structure and ground state.", "r²SCAN can choose the wrong magnetic order, or give one to a crystal that really has none.", "r²SCAN puts the magnetic metals Cr, Fe and Co too low in energy beside many of their compounds, so this crystal's energy above the hull may be too high."], "values": {"band_gap_eV": 3.49, "gap_type": "direct", "least_direct_gap_eV": 3.49}, "structure": {"cell": {"a": 5.309, "b": 5.399, "c": 5.521, "alpha": 63.2, "beta": 63.16, "gamma": 62.08}, "sites": [["K", "1a", 0, 0, 0], ["Na", "2i", 0.264, 0.263, 0.2785], ["Fe", "1h", 0.5, 0.5, 0.5], ["H", "2i", 0.2058, 0.4136, 0.644], ["H", "2i", 0.3296, 0.8033, 0.5707], ["H", "2i", 0.4606, 0.6429, 0.1897]], "relaxed_in": "r²SCAN", "starting_structure": "a calculated one from the Alexandria database"}, "ground_state": {"method": "r²SCAN", "program": "dft", "energy_above_hull_meV_per_atom": 60, "band_gap_eV": 1.26, "magnetic_order": "antiferromagnetic"}, "notes_on_the_results": {"notes": ["The remaining notes are on the crystal's structure and ground state.", "The crystal's relaxation began in space group R-3 with 10 atoms in the primitive cell, and didn't keep that symmetry."]}, "run_times": {"this_property": ["HSE06 single point with band energies (20 atoms, 32 k-points, bands at 1 k-point, spin-polarised): 65 s on 16 vCPUs (Intel Xeon)."]}}